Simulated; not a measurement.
{"formula": "Ti4MnBi2", "space_group": "I4/mcm", "property": "orbital make-up of the electronic states", "method": {"name": "r²SCAN, with Löwdin's projections of the states", "program": "our DFT code", "known_error": "In our tests on 61 crystals, our DFT code and VASP agreed within 0.05 eV on a centre and 1 point on a share nine times in ten, but another choice of orbitals often changes a share by 10 to 60% of itself, and typically moves a centre by 0.1 eV, or by 0.3 for an early metal's d and 0.7 for a metal's p."}, "notes": ["Our DFT code projects the states on free atoms' orbitals, made orthogonal by Löwdin's method, and our own script averages over energy, so counts and shares are approximate.", "A shell's centre is the mean energy of the middle 80% of its filled states, over all its element's atoms, and its marks are the means around their 10% and 90% points. Its count includes its share of the bonds, so a formally empty shell has one too.", "Energies are from the Fermi level, and states are counted down to −12 eV, or −17 for Ti 3d, Bi 6s and Bi 6p. A shell may have gaps between its marks, so its centre is a mean and needn't be a level. Weight in a distant band can pull a mark far out, and the centre too.", "Densities of states are of both spins, and are converged to about 5%, except beside narrow peaks and in dips. Those at the Fermi level are averaged over about 0.1 eV, so beside a steep edge they take in its tail.", "The rest of the states lies in shells that aren't named, such as most elements' outer s, or in no orbital, as between the atoms. Most metals' empty p shells aren't projected on, so their neighbours' counts and shares take in part of that weight.", "These states are calculated without spin–orbit coupling, which would split Bi 6p.", "The remaining notes are on the crystal's structure and ground state.", "r²SCAN can give a metal moments that are too large, or that the real one lacks, and can choose the wrong order."], "structure": {"cell": {"a": 10.556, "c": 5.031}, "sites": [["Ti", "16k", 0.0821, 0.1966, 0], ["Mn", "4a", 0, 0, 0.25], ["Bi", "8h", 0.1409, 0.6409, 0]], "relaxed_in": "r²SCAN", "starting_structure": "a calculated one from the Materials Project"}, "values": {"filled_shells": {"Ti 3d": {"electrons_per_atom": 2.9, "centre_eV": -1.79, "lower_mark_eV": -3.8, "upper_mark_eV": -0.6}, "Mn 3d": {"electrons_per_atom": 5.8, "centre_eV": -2.56, "lower_mark_eV": -3.7, "upper_mark_eV": -1.3}, "Bi 6s": {"electrons_per_atom": 1.7, "centre_eV": -11.45, "lower_mark_eV": -12.1, "upper_mark_eV": -8.2}, "Bi 6p": {"electrons_per_atom": 3.8, "centre_eV": -3.09, "lower_mark_eV": -5.0, "upper_mark_eV": -1.1}}, "states_at_the_fermi_level_per_eV_per_atom": 0.38, "mean_states_per_eV_per_atom_in_ranges_from_the_fermi_level": {"−1.5 to 0 eV": 0.82, "−0.3 to 0 eV": 0.29, "0 to 0.3 eV": 0.92, "0 to 1.5 eV": 1.3}, "shares_at_the_fermi_level_percent": {"Ti 3d": 72, "Mn 3d": 18, "Bi 6p": 5, "Bi 6s": 1, "the rest": 4}, "states_at_the_fermi_level_per_eV_per_atom_of_its_element": {"Ti 3d": 0.48, "Mn 3d": 0.47, "Bi 6s": 0.007, "Bi 6p": 0.072}}, "ground_state": {"method": "r²SCAN", "program": "our DFT code", "energy_above_hull_meV_per_atom": 0, "magnetic_order": "ferrimagnetic"}, "notes_on_the_results": {"notes": ["Within 1.5 eV of the Fermi level the density of states, per eV and atom and averaged over about 0.1 eV, is highest (1.63) at +1.05 eV. Within 1.5 eV of the Fermi level it is lowest (0.27) at −0.30 eV."]}, "run_times": {"this_property": ["Our DFT code, r²SCAN single point with density of states (14 atoms, 8×8×8 k-mesh, 15×15×15 k-mesh for the density of states, spin-polarised): 2.2 min on 16 vCPUs (AMD EPYC)."]}}